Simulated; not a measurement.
{"formula": "CsAgVBr6", "space_group": "C2", "property": "electric field gradients and quadrupole couplings", "method": {"name": "r²SCAN+U+rVV10 (U = 1 eV on V)", "program": "dft", "known_error": "In our tests on 74 crystals, none a known magnet or with a U, 83 quadrupole couplings lay typically 10% from the measured ones, but small ones can be far off, and in four salts with nearly degenerate d orbitals Fe's Mössbauer splittings were mostly 1.6 to 3 times too large."}, "notes": ["The gradients are for atoms at rest. Vzz is the tensor's principal value of largest size. A coupling is the size of eQVzz/h, for the isotope's tabulated quadrupole moment Q (Stone, IAEA, INDC(NDS)-0833, 2021). A site's number counts its element's sites in the structure's order.", "The gradients are those of the magnetic state, whose order, uneven filling of the orbitals or slight distortion can give a site a gradient or an asymmetry that the structure's symmetry forbids. Where it makes a site's atoms differ, the largest is given. An NQR line leaves out the hyperfine field of that order, which would split it.", "The remaining notes are on the crystal's structure and ground state.", "r²SCAN+U+rVV10 can choose the wrong magnetic order, or give one to a crystal that really has none.", "With a U, an order of the d orbitals can distort a crystal far more than it really does."], "caution": "The crystal's structure or ground state is in some doubt; see the notes after the results.", "values": {"sites": {"Cs": {"Vzz_1e21_V_per_m2": -5.82, "asymmetry": 0.11, "isotope": "133Cs", "quadrupole_coupling_size_MHz": 0.483, "highest_NQR_line_MHz": 0.103}, "Ag": {"Vzz_1e21_V_per_m2": -5.58, "asymmetry": 0.14}, "V": {"Vzz_1e21_V_per_m2": -8.29, "asymmetry": 0.23, "isotope": "51V", "quadrupole_coupling_size_MHz": 10.4, "highest_NQR_line_MHz": 2.22}, "Br1": {"Vzz_1e21_V_per_m2": -26.9, "asymmetry": 0.41, "Vzz_axis": "at 86° to its shortest bond (to Ag)", "isotope": "79Br", "quadrupole_coupling_size_MHz": 201, "highest_NQR_line_MHz": 103}, "Br2": {"Vzz_1e21_V_per_m2": 18.6, "asymmetry": 0.48, "Vzz_axis": "towards a neighbouring V", "isotope": "79Br", "quadrupole_coupling_size_MHz": 139, "highest_NQR_line_MHz": 72.0}, "Br3": {"Vzz_1e21_V_per_m2": -27.3, "asymmetry": 0.68, "Vzz_axis": "at 89° to its shortest bond (to V)", "isotope": "79Br", "quadrupole_coupling_size_MHz": 204, "highest_NQR_line_MHz": 110}}}, "structure": {"cell": {"a": 7.144, "b": 11.391, "c": 7.983, "beta": 93.71}, "sites": [["Cs", "2a", 0, 0, 0], ["Ag", "2b", 0, 0.6953, 0.5], ["V", "2b", 0, 0.349, 0.5], ["Br", "4c", 0.1273, 0.5221, 0.6888], ["Br", "4c", 0.1552, 0.2148, 0.7065], ["Br", "4c", 0.2018, 0.8525, 0.667]], "relaxed_in": "r²SCAN+U+rVV10 (U = 1 eV on V)", "starting_structure": "a calculated one from the Alexandria database"}, "ground_state": {"method": "r²SCAN+U+rVV10", "program": "dft", "energy_above_hull_meV_per_atom": 89, "magnetic_order": "antiferromagnetic", "kind_of_order_is_decided_in_this_method": false}, "notes_on_the_results": {"notes": ["By Löwdin's projections, Br1's p orbital along the axis of Vzz holds 1.95 electrons, and the two across it 1.72 each on average; Br2's p orbital along the axis of Vzz holds 1.69 electrons, and the two across it 1.87 each on average; Br3's p orbital along the axis of Vzz holds 1.95 electrons, and the two across it 1.73 each on average. These counts move charge from anions to cations, so they compare only between sites with like neighbours, and to about 0.03 electron. In our tests such counts followed large changes of a gradient, but not always those of about 10%.", "The remaining notes are on the crystal's structure and ground state.", "The crystal's relaxation began in space group P312 with 9 atoms in the primitive cell, and didn't keep that symmetry.", "The magnetic order is undecided, since the lowest states are too close to rank with confidence.", "The gap depends on the order: in r²SCAN+U+rVV10 and on the same k-points, another state, with a net moment of 1.0 μB per formula unit, has a gap that is 0.06 eV narrower.", "The electrons with a U may settle in several states, and this is the lowest that a search found in this cell.", "The crystal has moments on Ag, which has no U, and in our tests on such compounds the gap in r²SCAN+U+rVV10 was typically a third of HSE06's."]}, "run_times": {"this_property": ["r²SCAN+U+rVV10 single point with electric field gradients (18 atoms, 64 k-points, spin-polarised): 2.6 min on 16 vCPUs (Intel Xeon).", "r²SCAN+U+rVV10 single point (18 atoms, 64 k-points, spin-polarised): 2.5 min on 16 vCPUs (Intel Xeon).", "Together these used 83 vCPU-minutes."]}}